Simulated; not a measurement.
{"formula": "CsV3O8", "space_group": "P2_1/m", "property": "electric field gradients and quadrupole couplings", "method": {"name": "r²SCAN", "program": "dft", "known_error": "In our tests on 74 crystals, 83 quadrupole couplings of various elements lay typically 10% from the measured ones, and within 25% four times in five, though small ones can be far off."}, "notes": ["The gradients are for atoms at rest. Vzz is the tensor's principal value of largest size. A coupling is the size of eQVzz/h, for the isotope's tabulated quadrupole moment Q (Stone, IAEA, INDC(NDS)-0833, 2021). A site's number counts its element's sites in the structure's order.", "The remaining notes are on the crystal's structure and ground state.", "In our tests on thirteen oxides of pentavalent V, the gap in r²SCAN was from 13% narrower than the measured one to 30% wider, and more often wider."], "caution": "Some of these results are doubtful; see the notes after them.", "values": {"sites": {"Cs": {"Vzz_1e21_V_per_m2": -8.1, "asymmetry": 0.88, "isotope": "133Cs", "quadrupole_coupling_size_MHz": 0.671, "highest_NQR_line_MHz": 0.132}, "V1": {"Vzz_1e21_V_per_m2": 1.87, "asymmetry": 0.45, "Vzz_axis": "at 32° to its shortest bond (to O)", "isotope": "51V", "quadrupole_coupling_size_MHz": 2.35, "highest_NQR_line_MHz": 0.492}, "V2": {"Vzz_1e21_V_per_m2": -1.73, "asymmetry": 0.87, "Vzz_axis": "at 74° to its shortest bond (to O)", "isotope": "51V", "quadrupole_coupling_size_MHz": 2.18, "highest_NQR_line_MHz": 0.429}, "O1": {"Vzz_1e21_V_per_m2": 3.81, "asymmetry": 0.47, "isotope": "17O", "quadrupole_coupling_size_MHz": 2.36, "highest_NQR_line_MHz": 0.681}, "O2": {"Vzz_1e21_V_per_m2": -3.04, "asymmetry": 0.35, "isotope": "17O", "quadrupole_coupling_size_MHz": 1.88, "highest_NQR_line_MHz": 0.552}, "O3": {"Vzz_1e21_V_per_m2": 3.11, "asymmetry": 0.79, "isotope": "17O", "quadrupole_coupling_size_MHz": 1.92, "highest_NQR_line_MHz": 0.527}, "O4": {"Vzz_1e21_V_per_m2": -4.15, "asymmetry": 0.69, "isotope": "17O", "quadrupole_coupling_size_MHz": 2.57, "highest_NQR_line_MHz": 0.716}, "O5": {"Vzz_1e21_V_per_m2": -1.16, "asymmetry": 0.92, "isotope": "17O", "quadrupole_coupling_size_MHz": 0.72, "highest_NQR_line_MHz": 0.193}}}, "structure": {"cell": {"a": 5.033, "b": 8.519, "c": 8.298, "beta": 96.35}, "sites": [["Cs", "2e", 0.0645, 0.25, 0.4463], ["V", "2e", 0.0816, 0.25, 0.9371], ["V", "4f", 0.4331, 0.5566, 0.1719], ["O", "2e", 0.4288, 0.25, 0.7631], ["O", "2e", 0.8938, 0.25, 0.0784], ["O", "4f", 0.1079, 0.6024, 0.2084], ["O", "4f", 0.3223, 0.0892, 0.9967], ["O", "4f", 0.4454, 0.5562, 0.685]], "relaxed_in": "r²SCAN", "starting_structure": "a calculated one from the Materials Project"}, "ground_state": {"method": "r²SCAN", "program": "dft", "energy_above_hull_meV_per_atom": 0, "magnetic_order": "none"}, "notes_on_the_results": {"notes": ["By Löwdin's projections, V1's d orbitals hold 3.20 electrons, and dxy + dx²−y² − (dxz + dyz)/2 − dz² is −0.11, with z along the axis of Vzz; V2's d orbitals hold 3.24 electrons, and dxy + dx²−y² − (dxz + dyz)/2 − dz² is +0.04, with z along the axis of Vzz. These counts move charge from anions to cations, so they compare only between sites with like neighbours, and to about 0.03 electron. A positive imbalance makes Vzz more positive, but uneven p orbitals, which aren't counted, often outweigh it.", "Where the asymmetry is near 1, Vzz's sign and axis say little.", "The remaining notes are on the crystal's structure and ground state.", "Learned potentials relaxed some other structures of this formula and put them higher, and DFT didn't calculate them, so one may still be lower."]}, "run_times": {"this_property": ["r²SCAN single point with electric field gradients (24 atoms, 120 k-points): 9 s on 16 vCPUs (AMD EPYC).", "r²SCAN single point (24 atoms, 120 k-points): 19 s on 16 vCPUs (AMD EPYC).", "Together these used 7.5 vCPU-minutes."]}}